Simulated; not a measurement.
{"formula": "Bi5Fe2O12", "space_group": "C2/m", "property": "phonon spectrum", "method": {"name": "harmonic phonons by finite displacements in r²SCAN+U", "program": "The DFT code for the forces and phonopy 4.13 for the interpolation, with our own scripts for the force constants and sums", "known_error": "In our tests of r²SCAN on magnetic insulators, mostly with a U, the highest optical frequency at Γ, without any longitudinal shift, was typically 1% from the measured one and at worst 35% (17 crystals), and the entropy, which lacks the spins' part, up to 22% too low (4)."}, "notes": ["The force constants are from frozen waves at 8 distinct wavevectors, on a superlattice that is at least 12 Å across.", "The k-mesh stands for a supercell 40 Å across, and not the 48 or more that we aim at in a metal, to keep within our limits on one calculation's memory and time. The softest waves were calculated again with more k-points.", "In its magnetic state the force constants repeat in a cell 2 times the primitive one, in which modes are counted.", "The modes are counted in a larger cell than the crystal's primitive one, and each wave holds several of the crystal's own. So Γ, the zone's boundary and a wave that doubles the cell are here the larger cell's, and no frequency counts as the crystal's value at one of those.", "The sums over the modes are given whether or not the crystal survives to each temperature, and leave out anharmonicity, thermal expansion and the spins' part.", "An instability between the calculated wavevectors could be missed, as could a weak one to a uniform strain.", "The Debye temperature is that of a Debye spectrum with the same mean frequency, and can lie far from the usual one, which rests on the sound waves.", "Wavevectors q are in the reciprocal axes of the conventional cell.", "The vibrations are calculated without spin–orbit coupling, which can shift them with such heavy atoms.", "The remaining notes are on the crystal's structure and ground state.", "In our tests on oxides, the gap in r²SCAN with a U missed measured ones by 0.5 eV on average, and was about as often too wide as too narrow.", "r²SCAN+U can choose the wrong magnetic order, or give one to a crystal that really has none."], "caution": "Some of these results are doubtful; see the notes after them.", "structure": {"cell": {"a": 12.534, "b": 6.088, "c": 7.127, "beta": 107.97}, "sites": [["Bi", "2a", 0, 0, 0], ["Bi", "4i", 0.3167, 0, 0.6625], ["Bi", "4i", 0.3122, 0, 0.1509], ["Fe", "4h", 0, 0.2348, 0.5], ["O", "4i", -0.0008, 0, 0.3053], ["O", "4i", 0.5008, 0, 0.6868], ["O", "8j", 0.1326, 0.2349, 0.0722], ["O", "8j", 0.1665, 0.2698, 0.5896]], "relaxed_in": "r²SCAN+U (U = 2.5 eV on Fe)", "starting_structure": "a calculated one from the Alexandria database"}, "values": {"has_imaginary_modes": false, "highest_frequency_cm-1": 588, "dispersion_in_the_larger_cell_cm-1": {"(ζ, 0, 0)": {"ζ = 0": [0, 0, 0, 37, 41, 48, 51, 54, 55, 57, 61, 70, 75, 77, 80, 82, 89, "…", 518, 521, 545, 571, 588], "ζ = 1/4*": [13, 17, 31, 35, 44, 48, 49, 52, 54, 55, 58, 73, 73, 79, 82, "…", 518, 524, 543, 571, 588], "ζ = 1/2": [23, 23, 32, 36, 46, 48, 53, 53, 54, 56, 60, 64, 76, 76, 84, "…", 518, 529, 539, 571, 588]}, "(0, ζ, 0)": {"ζ = 0": [0, 0, 0, 37, 41, 48, 51, 54, 55, 57, 61, 70, 75, 77, 80, 82, 89, "…", 518, 521, 545, 571, 588], "ζ = 1/4*": [29, 31, 41, 43, 43, 46, 54, 55, 60, 63, 66, 71, 75, 77, 79, "…", 523, 526, 543, 568, 586], "ζ = 1/2": [33, 39, 46, 48, 49, 56, 57, 58, 64, 66, 74, 74, 76, 78, 78, "…", 522, 524, 540, 566, 583]}, "(0, 0, ζ)": {"ζ = 0": [0, 0, 0, 37, 41, 48, 51, 54, 55, 57, 61, 70, 75, 77, 80, 82, 89, "…", 518, 521, 545, 571, 588], "ζ = 1/4*": [25, 29, 45, 51, 52, 54, 56, 57, 59, 64, 72, 77, 81, 83, 86, "…", 519, 535, 541, 568, 584], "ζ = 1/2": [37, 48, 48, 48, 53, 60, 62, 62, 69, 74, 89, 90, 91, 91, 93, "…", 519, 535, 555, 565, 573]}}, "density_of_states": {"bin_width_cm-1": 40, "percent_of_modes": [1, 9, 10, 8, 7, 10, 9, 7, 9, 7, 7, 7, 5, 3, 2]}, "mean_frequency_cm-1": 270, "mean_frequency_by_element_cm-1": {"Bi": 108, "Fe": 242, "O": 342}, "debye_temperature_of_the_mean_frequency_K": 518, "widest_gap_cm-1": 0, "zero_point_energy_meV_per_atom": 50.2, "vibrational_free_energy_meV_per_atom": {"50 K": 50, "100 K": 47, "200 K": 34, "298 K": 12, "600 K": -95, "1000 K": -294}, "vibrational_entropy_J_per_K_mol_atoms": {"50 K": 2.7, "100 K": 7.7, "200 K": 17.5, "298 K": 25.4, "600 K": 41.3, "1000 K": 53.7}, "isochoric_heat_capacity_J_per_K_mol_atoms": {"50 K": 4.6, "100 K": 10.4, "200 K": 17.9, "298 K": 21.1, "600 K": 23.9, "1000 K": 24.5}, "isochoric_specific_heat_at_298_K_J_per_g_K": 0.298, "mean_on_site_force_constant_N_per_m": {"Bi": 197, "Fe": 224, "O": 124}, "rms_displacement_along_one_axis_at_298_K_Å": {"Bi": 0.082, "Fe": 0.076, "O": 0.095}, "rms_displacement_along_one_axis_at_0_K_Å": {"Bi": 0.031, "Fe": 0.04, "O": 0.061}, "rms_displacement_by_axis_at_298_K_Å": {"Bi": {"a": 0.087, "b": 0.084, "c": 0.077}, "Fe": {"a": 0.072, "b": 0.072, "c": 0.083}, "O": {"a": 0.093, "b": 0.093, "c": 0.101}}}, "ground_state": {"method": "r²SCAN+U", "program": "dft", "energy_above_hull_meV_per_atom": 56, "magnetic_order": "antiferromagnetic"}, "notes_on_the_results": {"notes": ["With so small a gap the electrons are smeared by 0.15 eV, as a metal's are, which can put some of them across it.", "The band gap in r²SCAN+U is too small for Born charges, so the LO–TO splitting is left out near Γ, and the top of each band of modes may be too low. So may the highest frequency, and any gap between the bands may be too wide or not be real.", "At Γ the optical modes are at 37, 41, 48, 51, 54, 55, 57, 61, 70, 75, 77, 80, 82, 89, 107, 107, 109, 113, 113, 118, 120, 125, 132, 133, 135, 140, 143, 145, 149, 156, 158, 172, 177, 188, 189, 193, 196, 201, 203, 203, 208, 211, 211, 213, 215, 227, 233, 234, 237, 245, 247, 248, 250, 264, 266, 270, 274, 277, 278, 288, 291, 293, 300, 311, 311, 314, 320, 324, 331, 335, 336, 337, 346, 350, 351, 358, 359, 362, 363, 372, 378, 386, 392, 394, 400, 401, 405, 407, 423, 423, 425, 433, 435, 442, 445, 449, 450, 451, 462, 474, 486, 489, 496, 497, 514, 514, 518, 521, 545, 571 and 588 cm⁻¹.", "On the zone's boundary, where a wave doubles the cell, the lowest mode at each point is 23 cm⁻¹ at q = (1/2, 0, 0), 33 cm⁻¹ at q = (0, 1/2, 0), 33 cm⁻¹ at q = (1/2, 1/2, 0), 37 cm⁻¹ at q = (0, 0, 1/2), 37 cm⁻¹ at q = (1/2, 1/2, −1/2), 39 cm⁻¹ at q = (1/2, 0, −1/2) and 41 cm⁻¹ at q = (0, 1/2, 1/2). The softest has 82% of its kinetic energy on Bi and 11% on O, and moves the atoms mostly along c.", "The spectrum has no gap wider than 6 cm⁻¹.", "The forces are those of its calculated antiferromagnetic order at 0 K.", "The dispersion's lines are in the reciprocal axes of the conventional cell, and run from Γ up to the wave that doubles the cell in which modes are counted, so each point also has the modes that are folded onto it. A point with * is interpolated, which is least sure for the lowest branches, and can make a real mode imaginary. Without the LO–TO splitting, its longitudinal modes may be too low at ζ = 0, and any interpolated point is less sure. Only the lowest and the highest modes are listed, and … stands for the rest.", "The remaining notes are on the crystal's structure and ground state.", "In its magnetic order, a distortion shifts atoms by up to 0.06 Å, which is averaged out in the structure that is given.", "The ground state's band edges weren't searched for again with spin–orbit coupling, so its gap with that may be too wide."]}, "run_times": {"this_property": ["r²SCAN+U single point, 104 runs (76 atoms, spin-polarised): from 3.3 min to 11 min (both of those: 48 k-points) on 16 vCPUs (AMD EPYC), summing to 10 h.", "r²SCAN+U single point, 224 runs (152 atoms, spin-polarised): from 5.0 min (24 k-points) to 48 min (48 k-points) on 32 vCPUs, summing to 34 h.", "phonopy, phonon spectrum and thermal properties from given force constants (38 atoms): 7 s on 4 vCPUs (Intel Xeon).", "phonopy, phonon density of states from given force constants (38 atoms): 3 s on 4 vCPUs (Intel Xeon).", "A run: 2 s on 4 vCPUs (Intel Xeon).", "Together these used 1243 vCPU-hours."]}}